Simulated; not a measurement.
{"formula": "BaSrPtO3", "space_group": "C2/m", "property": "spin–orbit splittings at the band edges", "method": {"name": "r²SCAN with spin–orbit coupling", "program": "dft", "known_error": "In our tests on 11 semiconductors with no atom heavier than tellurium, r²SCAN's split-off energies were typically 5% under the measured ones (in Carrier and Wei, arXiv:cond-mat/0403409), while its gaps are usually too narrow, and its spin splittings have had only one test against measurement (Sakano et al., arXiv:1205.3005)."}, "notes": ["The bands, and so the gap, were made self-consistent with spin–orbit coupling, with no atom moved.", "The crystal has an inversion, which with time reversal keeps every level twofold, so no band's spins are split.", "Coordinates of k are in the reciprocal axes of the conventional cell."], "caution": "The crystal's structure or ground state is in some doubt; see the notes after the results.", "structure": {"cell": {"a": 13.577, "b": 4.006, "c": 7.556, "beta": 106.12}, "sites": [["Ba", "4i", 0.1444, 0, 0.0743], ["Sr", "4i", 0.148, 0, 0.5717], ["Pt", "4i", 0.4995, 0, 0.7456], ["O", "4i", 0.0007, 0, 0.712], ["O", "4i", 0.3406, 0, 0.6602], ["O", "4i", 0.3425, 0, 0.1814]], "relaxed_in": "r²SCAN", "starting_structure": "a calculated one from the Alexandria database"}, "values": {"r²SCAN_gap_without_the_coupling_eV": 0.88, "r²SCAN_gap_with_the_coupling_eV": 0.9, "valence_top_at": "zone-boundary point k = (0.5, 0.5, 0)", "conduction_bottom_at": "zone-boundary point k = (1, 0, 0)", "valence_spin_splitting_meV": 0, "valence_spin_splitting_coefficient_α_eV_Å": 0, "conduction_spin_splitting_meV": 0, "conduction_spin_splitting_coefficient_α_eV_Å": 0}, "ground_state": {"method": "r²SCAN", "program": "dft", "energy_above_hull_meV_per_atom": 6, "magnetic_order": "none"}, "notes_on_the_results": {"notes": ["Without the coupling, neither edge is a threefold level that lies clear of the other bands, so no split-off energy is given.", "The remaining notes are on the crystal's structure and ground state.", "In our tests on compounds of Rh, Ir, Pd, Pt or Au with oxygen or a halogen, so narrow a gap in r²SCAN was typically 45 to 65% narrower than HSE06's, which may itself be too wide."]}, "run_times": {"this_property": ["r²SCAN+SOC single point with band energies (12 atoms, 80 k-points, with a search for the band edges over many further k-points): 19 s on 16 vCPUs (AMD EPYC)."]}}